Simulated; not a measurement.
{"formula": "Co3RuAl4", "space_group": "P4/mmm", "property": "Bader charges", "method": {"name": "r²SCAN, with Bader's analysis of the density", "program": "our DFT code", "known_error": "In our tests on over 100 crystals, our DFT code's and VASP's mean charges of an element differed by 0.01 e in the median, and by about 0.3 e at most, in perchlorates, where our DFT code's match a calculation with all the electrons."}, "notes": ["Sites are numbered by element in the order of the structure's list, and are given only where an element's atoms differ by 0.05 e or more.", "A Bader charge is not an oxidation state: in a salt it's usually smaller, and in an alloy it also counts how the atoms share the space.", "Our own script averages the atoms' charges, and gives any maximum of the density on a bond between two like atoms of a non-metal or metalloid to those atoms.", "Electrons between the atoms, as in an electride, count as an atom's unless the density has a maximum there.", "The remaining notes are on the crystal's structure and ground state.", "r²SCAN puts the magnetic metals Cr, Fe and Co too low in energy beside many of their compounds, so one that has been made can seem unstable, most of all where that element is among its competing phases.", "r²SCAN can give a metal moments that are too large, or that the real one lacks, and can choose the wrong order."], "caution": "The crystal's structure or ground state is in some doubt; see the notes after the results.", "structure": {"cell": {"a": 2.887, "c": 11.433}, "sites": [["Co", "1a", 0, 0, 0], ["Co", "2g", 0, 0, 0.2428], ["Ru", "1b", 0, 0, 0.5], ["Al", "2h", 0.5, 0.5, 0.1227], ["Al", "2h", 0.5, 0.5, 0.3679]], "relaxed_in": "r²SCAN", "starting_structure": "a calculated one from the Alexandria database"}, "values": {"mean_charges_e": {"Co": -1.9, "Ru": -2.32, "Al": 2.01}, "charges_of_unlike_sites_e": {"Al1": 1.97, "Al2": 2.05}, "mean_basin_volumes_Å3": {"Co": 17.8, "Ru": 21.5, "Al": 5.1}}, "ground_state": {"method": "r²SCAN", "program": "our DFT code", "energy_above_hull_meV_per_atom": 16, "magnetic_order": "antiferromagnetic"}, "notes_on_the_results": {"notes": ["The remaining notes are on the crystal's structure and ground state.", "In its magnetic order, a distortion strains the crystal by up to 0.9%, which is averaged out in the structure that is given."]}, "run_times": {"this_property": ["Our DFT code, r²SCAN single point with Bader charges (16 atoms, 432 k-points, spin-polarised): 82 s on 16 vCPUs (AMD EPYC)."]}}